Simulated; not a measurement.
{"formula": "Ba3ScSn2O9", "space_group": "P-3m1", "property": "plasma frequency and Fermi velocity", "method": {"name": "r²SCAN", "program": "The DFT code and BoltzTraP2 26.3.1", "known_error": "In our tests on 28 metals, its plasma frequencies missed the measured ones by 13% in the median and were mostly too high, most of all in the magnets Fe and FeSn, at 1.7 and 2.6 times the measured."}, "notes": ["BoltzTraP2 interpolated the bands from 306 irreducible k-points. The sums over the Fermi surface are at 300 K, without spin–orbit coupling. The plasma frequency is Drude's, unscreened. All electrons are taken to have one mean free path λ, which isn't calculated. Correlations that make electrons heavier are left out.", "These are the figures of the magnetic order that is given, and can change much with that order.", "The remaining notes are on the crystal's structure and ground state.", "r²SCAN can give a metal moments that are too large, or that the real one lacks, and can choose the wrong order."], "caution": "The crystal's structure or ground state is in some doubt; see the notes after the results.", "values": {"plasma_frequency_eV": 1.33, "rms_fermi_velocity_1e5_m_per_s": 1.56, "resistivity_times_mean_free_path_1e-16_ohm_m2": 47.3, "lowest_plasma_frequency_eV": 1.27, "highest_plasma_frequency_eV": 1.36, "resistivity_times_mean_free_path_along_best_axis_1e-16_ohm_m2": 45.6, "resistivity_times_mean_free_path_along_worst_axis_1e-16_ohm_m2": 51.0, "spin_polarisation_of_current_percent": -99}, "structure": {"cell": {"a": 5.869, "c": 7.194}, "sites": [["Ba", "1a", 0, 0, 0], ["Ba", "2d", "1/3", "2/3", 0.3361], ["Sc", "1b", 0, 0, 0.5], ["Sn", "2d", "1/3", "2/3", 0.8329], ["O", "3e", 0.5, 0, 0], ["O", "6i", 0.1681, 0.8319, 0.6693]], "relaxed_in": "r²SCAN", "starting_structure": "a calculated one from the Alexandria database"}, "ground_state": {"method": "r²SCAN", "program": "dft", "energy_above_hull_meV_per_atom": 14, "magnetic_order": "ferromagnetic", "kind_of_order_is_decided_in_this_method": false}, "notes_on_the_results": {"notes": ["The plasma frequency is 1.36 eV in the ab plane and 1.27 along c, with a root mean square of 1.33.", "The resistivity times λ is 45.6 × 10⁻¹⁶ Ω m² in the ab plane and 51.0 along c, with a harmonic mean of 47.3.", "The mean plasma frequency is 0.09 eV for the majority spin and 1.33 eV for the minority spin, which add in squares. In these sums the two spins have 0.01 and 0.39 states per eV and atom, with root-mean-square velocities of 0.81 and 1.57 × 10⁵ m/s. With one relaxation time, the current's spin polarisation is 99%, in favour of the minority spin.", "The remaining notes are on the crystal's structure and ground state.", "The magnetic order is undecided, since the lowest states are too close to rank with confidence.", "The ground state's Fermi level lies about 0.2 eV below a gap of about 3.4 eV, with 1 hole between them for every 15 atoms. The crystal's carriers and moments are those of holes in its anions' p bands. A functional without exact exchange spreads such holes too far, and so can a hybrid on the same symmetric structure. A real crystal would probably trap them, on single anions or in bonds between two, and not be a magnetic metal."]}, "run_times": {"this_property": ["r²SCAN single point with band energies, 5 runs (15 atoms, 525 k-points, spin-polarised): from 21 s (bands at 55 k-points) to 52 s (bands at 320 k-points) on 16 vCPUs (AMD EPYC), summing to 2.9 min.", "BoltzTraP2, band interpolation and Boltzmann transport, 3 runs (15 atoms): from 6 s (15 bands, 101 irreducible k-points) to 8 s (16 bands, 306 irreducible k-points) on 4 vCPUs (AMD EPYC), summing to 21 s.", "Together these used 48 vCPU-minutes."]}}